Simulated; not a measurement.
{"formula": "TlVO(SO4)2", "space_group": "P2_12_12_1", "property": "orbital make-up of the electronic states", "method": {"name": "r²SCAN, with Löwdin's projections of the states", "program": "our DFT code", "known_error": "In our tests on 61 crystals, our DFT code and VASP agreed within 0.05 eV on a centre and 1 point on a share nine times in ten, but another choice of orbitals often changes a share by 10 to 60% of itself, and typically moves a centre by 0.1 eV, or by 0.3 for an early metal's d and 0.7 for a metal's p."}, "notes": ["Our DFT code projects the states on free atoms' orbitals, made orthogonal by Löwdin's method, and our own script averages over energy, so counts and shares are approximate.", "A shell's centre is the mean energy of the middle 80% of its filled states, over all its element's atoms, and its marks are the means around their 10% and 90% points. Its count includes its share of the bonds, so a formally empty shell has one too.", "What a shell has below the lowest energy that is counted, as in the 2s bands of N, O and F, is left out, so its count can be short.", "Energies are from the valence-band top, and states are counted down to −12 eV, or −17 for Tl 6s. A shell may have gaps between its marks, so its centre is a mean and needn't be a level. Weight in a distant band can pull a mark far out, and the centre too.", "The shares of the highest filled and the lowest empty state are means over any states that are degenerate with them. Those within 0.3 eV can differ, since a flatter band nearby can outweigh that state.", "The rest of the states lies in shells that aren't named, such as most elements' outer s, or in no orbital, as between the atoms. Most metals' empty p shells aren't projected on, so their neighbours' counts and shares take in part of that weight.", "These states are calculated without spin–orbit coupling, which would split Tl 6p.", "The remaining notes are on the crystal's structure and ground state.", "The gap in r²SCAN is typically 20 to 30% too narrow, by our tests."], "structure": {"cell": {"a": 4.945, "b": 8.846, "c": 16.95}, "sites": [["Tl", "4a", 0.2254, 0.0865, 0.4446], ["V", "4a", 0.2471, 0.1692, 0.1918], ["S", "4a", 0.2436, 0.3755, 0.9255], ["S", "4a", 0.2467, 0.7706, 0.1991], ["O", "4a", 0.0214, 0.1928, 0.2855], ["O", "4a", 0.026, 0.9156, 0.6116], ["O", "4a", 0.0463, 0.3327, 0.7383], ["O", "4a", 0.0533, 0.5866, 0.3601], ["O", "4a", 0.2079, 0.2327, 0.6151], ["O", "4a", 0.2138, 0.5176, 0.4889], ["O", "4a", 0.2437, 0.336, 0.163], ["O", "4a", 0.2409, 0.7821, 0.445], ["O", "4a", 0.2459, 0.0828, 0.7371]], "relaxed_in": "r²SCAN", "starting_structure": "a calculated one from the Materials Cloud three-dimensional crystals database, as copied in the data set Massive Atomic Diversity"}, "values": {"filled_shells": {"Tl 6s": {"electrons_per_atom": 1.9, "centre_eV": -1.47, "lower_mark_eV": -4.4, "upper_mark_eV": -0.1}, "Tl 6p": {"electrons_per_atom": 0.4, "centre_eV": -3.8, "lower_mark_eV": -7.6, "upper_mark_eV": -0.8}, "V 3d": {"electrons_per_atom": 2.9, "centre_eV": -3.79, "lower_mark_eV": -7.5, "upper_mark_eV": -1.8}, "S 3p": {"electrons_per_atom": 1.2, "centre_eV": -6.14, "lower_mark_eV": -7.7, "upper_mark_eV": -2.9}, "O 2p": {"electrons_per_atom": 4.8, "centre_eV": -2.95, "lower_mark_eV": -7.0, "upper_mark_eV": -0.5}}, "shares_within_0.3_eV_of_the_valence_band_top_percent": {"O 2p": 76, "Tl 6s": 20, "V 3d": 1, "Tl 6p": 1, "the rest": 2}, "shares_within_0.3_eV_of_the_conduction_band_bottom_percent": {"V 3d": 79, "O 2p": 17, "S 3p": 1, "the rest": 2}, "shares_of_the_highest_filled_state_percent": {"O 2p": 64, "Tl 6s": 32, "V 3d": 1, "Tl 6p": 1, "the rest": 2}, "shares_of_the_lowest_empty_state_percent": {"V 3d": 83, "O 2p": 12, "S 3p": 2, "Tl 6p": 1, "the rest": 2}}, "ground_state": {"method": "r²SCAN", "program": "our DFT code", "energy_above_hull_meV_per_atom": 0, "magnetic_order": "none"}, "run_times": {"this_property": ["Our DFT code, r²SCAN single point with density of states (52 atoms, 45 k-points, 308-point k-mesh for the density of states): 2.6 min on 16 vCPUs (AMD EPYC)."]}}